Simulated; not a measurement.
{"formula": "YMg2GeN", "space_group": "P4/mmm", "property": "band gap", "method": {"name": "HSE06, without phonons or spin–orbit coupling", "program": "dft", "known_error": "In our tests HSE06 closed several narrow gaps, of up to 0.3 eV, and an optical one of 0.75 eV. A zero can also be false where the real crystal has a lower symmetry."}, "notes": ["The calculation keeps the crystal's symmetry, so it could miss a gap that needs orbitals or charges to order, or atoms to pair."], "caution": "The crystal's structure or ground state is in some doubt; see the notes after the results.", "structure": {"cell": {"a": 4.258, "c": 4.722}, "sites": [["Y", "1a", 0, 0, 0], ["Mg", "2e", 0, 0.5, 0.5], ["Ge", "1c", 0.5, 0.5, 0], ["N", "1b", 0, 0, 0.5]], "relaxed_in": "r²SCAN", "starting_structure": "a calculated one from the Alexandria database"}, "values": {"band_gap_eV": 0.0}, "ground_state": {"method": "r²SCAN", "program": "dft", "energy_above_hull_meV_per_atom": 76, "band_gap_eV": 0.0, "magnetic_order": "none"}, "notes_on_the_results": {"notes": ["The valence and conduction bands overlap, by at least 0.21 eV.", "The remaining notes are on the crystal's structure and ground state.", "The ground state's bands, in r²SCAN, touch or overlap only slightly, and that functional can close a real gap."]}, "run_times": {"this_property": ["HSE06 single point with band energies (5 atoms, 216 k-points, bands at 8 k-points): 11 s on 16 vCPUs (AMD EPYC)."]}}